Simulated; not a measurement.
{"formula": "Y2Rh", "space_group": "Pnma", "property": "optical response and colour of a metal", "method": {"name": "r²SCAN", "program": "dft", "known_error": "In our tests on 21 metals, its reflectance near 633 nm missed the measured one by 4 percentage points in the median, but by 19 to 28 in copper, TiN and AuAl₂, and in an earlier test by 38 in VN."}, "notes": ["The spectrum is that of independent particles, without local fields or spin–orbit coupling. The free electrons' damping isn't calculated, but taken as 0.1 eV. The transitions between bands are smeared by 0.1 eV, and their lifetimes, which would smooth peaks and dips, are left out.", "A reflectance is a flat surface's at normal incidence, and the colour is that of its mirror reflection in daylight. They and ε are means over polarisations. The film is free-standing and has that mean ε, and the sunlight is AM1.5G. The sphere is far smaller than the wavelength, and a value for a range is a mean over photon energy. The dip is the lowest clear local minimum from 390 to 750 nm, and its place is only rough.", "The lowest plasmon is taken as the first energy at which ε₁ rises through zero with an ε₂ under 2, or under 5 if that zero is sharp. The strongest peak of energy loss can lie far higher. Over 8 eV ε₁ often grazes zero, so the plasmon can be many eV wide, and another zero could have counted. Its energy hasn't been tested against measurement."], "values": {"unscreened_plasma_energy_of_free_electrons_eV": 2.62, "least_unscreened_plasma_energy_over_polarisations_eV": 1.95, "polarisation_of_plasmon_and_onset": "along b", "lowest_plasmon_eV": 12.13, "interband_onset_eV": null, "reflectance_percent": {"450 nm": 50, "550 nm": 48, "633 nm": 46, "650 nm": 48}, "permittivity_at_633_nm": {"ε1": 4.2, "ε2": 14}, "dip_in_reflectance": {"wavelength_nm": 610, "reflectance_percent": 46}, "interband_ε2": {"0.5 eV": 53, "0.75 eV": 39, "1 eV": 25, "1.25 eV": 22, "1.5 eV": 20, "2 eV": 14, "3 eV": 13, "5 eV": 6.8}, "colour_CIELAB": {"L*": 75, "a*": -1, "b*": -2, "C*": 3}, "sunlight_absorbed_by_an_opaque_piece_percent": 47, "daylight_through_a_10_nm_film_percent": 26, "width_of_hyperbolic_range_eV": 0.0, "absorption_of_a_small_sphere_in_water_um2_per_um3": {"400 to 700 nm": 16, "700 to 1350 nm": 6.3}, "mean_interband_ε2_from_800_to_2500_nm": 30}, "structure": {"cell": {"a": 7.136, "b": 4.731, "c": 8.714}, "sites": [["Y", "4c", 0.0094, 0.25, 0.1629], ["Y", "4c", 0.1398, 0.25, 0.585], ["Rh", "4c", 0.2422, 0.25, 0.9139]], "relaxed_in": "r²SCAN", "starting_structure": "a calculated one from the Open Quantum Materials Database"}, "ground_state": {"method": "r²SCAN", "program": "dft", "energy_above_hull_meV_per_atom": 35, "magnetic_order": "none"}, "notes_on_the_results": {"notes": ["The free electrons' plasma energy is 2.62 eV (2.0 along a, 3.6 along b and 2.0 along c). The plasmon is given for light polarised along b, where the crystal conducts best. That polarisation's ε₁ first rises through zero at 2.09 eV, but with an ε₂ of 10 that is too damped to count as a plasmon. The lowest zero that is sharp, or has little loss, is the plasmon at 12.13 eV.", "Up to 8 eV, the mean ε₂ of the transitions between bands has a local peak of 18 at 2.3 eV. For light polarised along b, the ε₂ of the transitions between bands is already over 1 at 0.3 eV, the lowest energy that is looked at, so no onset is given. A clear window, in which it stays under 1 just above the plasmon, is looked for only where the plasmon lies under 5 eV.", "At 633 nm, by axis, ε is 7.5 + 17i along a, −3.1 + 11i along b and 8.2 + 14i along c. Depending on the polarisation, it reflects 46% along a, 50% along b and 43% along c, a contrast of 8 points by the unrounded values.", "The absorption of a small sphere of it in water has no strong, clear peak between 0.5 and 5 eV, but rises to 79 μm² per μm³ by 5 eV. The sphere's plasmon needs ε₁ near −3.5 and a small ε₂.", "From 2.44 eV to 4.19 eV, ε₁ is negative for one polarisation and positive for another, and that is the widest of several such stretches. But to count as hyperbolic it has to be larger in size than ε₂ in both, and no such range is 0.05 eV wide. Within that stretch it comes nearest at 3.54 eV, where ε is −2.0 + 9.7i along a, 1.8 + 8.7i along b and −0.36 + 10i along c."]}, "run_times": {"this_property": ["r²SCAN single point with independent-particle optics (12 atoms, 200 k-points, 100-point k-mesh for the optics, 223 bands, k·p interpolation between the k-points): 2.8 min on 4 vCPUs (AMD EPYC)."]}}